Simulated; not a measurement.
{"series": "SiCl4* → SiCl3* + Cl* on NbSi₂(10-12)", "what_changes": "the layer that covers the face", "about": "These values are gathered from the members' own records, and the series may have further members that aren't given here. A pair of members is compared in the methods that have both. The methods disagree on it if two put it in opposite orders, each by more than any stated margin, and it's otherwise too close to tell if one is within that margin. Signs are counted likewise. A percentage is null where the mean size is within the margin. Agreement between methods doesn't show that they're right.", "quantities": [{"quantity": "the top above the free molecule, in eV", "methods_and_checks": ["Plane-wave PAW DFT. rev-vdW-DF2 made the structures and vibrations, from starts that learned potentials proposed, and r²SCAN+rVV10, optB88-vdW and RPBE are single points on those structures. optB88-vdW is close kin to rev-vdW-DF2, so their agreement shows little. RPBE has no dispersion, so it binds large fragments too weakly, to the slab and to each other. A star marks what is adsorbed. Energies are electronic, with no zero-point energy unless they say so. PET-MAD ran with D3 dispersion. A covered cell keeps its whole layer, and no barrier to getting through that is counted. Against 15 barriers of small molecules on Ru, Rh, Ir and NiAl, derived from measurements (three are those of functionals that match molecular beams, one of them RPBE), the mean absolute error was 0.41 eV (46% of the mean size) in rev-vdW-DF2, 0.50 (55%) in r²SCAN+rVV10, 0.35 (39%) in optB88-vdW and 0.16 (18%) in RPBE. On average rev-vdW-DF2 put the 7 from the gas 0.56 eV (77%) too low, the 5 splittings on the surface 0.29 eV (31%) too low and the 3 recombinations 0.28 eV (22%) too high. In rev-vdW-DF2, 29 differences between them of over 0.2 eV (0.87 on average) were 58% off, and 86% had the right sign. So rev-vdW-DF2 missed our pass mark (0.2 eV and 25%, with differences under 50% off and 85% right in sign). RPBE met it. Trends between faces are barely tested. No measured case had a halogen, a precursor or a large ligand, or was on Mo or a silicide. That check is of clean faces. Among spectators only two values were checked, water's binding among O on Ru and CO's barrier to burning among O on Rh (with 0.44 of a layer, against the measured 0.5), and the mean absolute error was 0.18 eV (20% of the mean size) in rev-vdW-DF2, 0.33 (37%) in r²SCAN+rVV10, 0.18 (21%) in optB88-vdW and 0.27 (30%) in RPBE. These are too few for a pass."], "members": [{"member": "none", "rev-vdW-DF2": 0.04, "r²SCAN+rVV10": 0.12, "optB88-vdW": -0.02, "RPBE": 0.98}, {"member": "N(CH3)2*, 5 in the cell, or 3.3 a nm²", "note": "Its own record lists doubts.", "rev-vdW-DF2": 0.45, "r²SCAN+rVV10": 0.52, "optB88-vdW": 0.27, "RPBE": 2.08}, {"member": "CH3O*, 6 in the cell, or 3.9 a nm²", "rev-vdW-DF2": 0.04, "r²SCAN+rVV10": 0.1, "optB88-vdW": -0.14, "RPBE": 1.4}, {"member": "I*, 8 in the cell, or 5.2 a nm²", "note": "Its own record lists doubts.", "rev-vdW-DF2": 0.75, "r²SCAN+rVV10": 0.93, "optB88-vdW": 0.65, "RPBE": 2.35}, {"member": "Br*, 10 in the cell, or 6.5 a nm²", "note": "The reactants are still whole on both sides of this saddle, so it only changes how they're bound. Its own record lists doubts. ", "rev-vdW-DF2": 2.37, "r²SCAN+rVV10": 2.74, "optB88-vdW": 2.22, "RPBE": 3.97}, {"member": "Si*, 21 in the cell, or 13.7 a nm²", "note": "Its own record lists doubts. ", "rev-vdW-DF2": -0.1, "r²SCAN+rVV10": 0.01, "optB88-vdW": -0.24, "RPBE": 0.84}, {"member": "F*, 25 in the cell, or 16.3 a nm²", "note": "Its own record lists doubts. ", "r²SCAN+rVV10": 3.17, "optB88-vdW": 2.79, "RPBE": 4.7}]}]}